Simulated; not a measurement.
{"formula": "Al2TiO5", "space_group": "Cmc2_1", "property": "surface energy and band edges", "of": {"face": "(1 1 0)", "termination": "2 O, with O at 0.22 Å beneath it as cut"}, "method": {"name": "r²SCAN on a slab, with HSE06 for the band edges that are marked so", "program": "dft", "known_error": "In our tests on ten faces, ionisation energies were on average 0.4 eV off in HSE06 and 0.8 in r²SCAN, and up to 1.1 and 1.7 too low (MgO), and seven faces' affinities 0.3 and 0.4 eV off on average, and up to 0.9 and 1.2; the surface energy is untested."}, "notes": ["The band edges are the crystal's own, and leave out the face's states in the gap.", "The cut breaks 8.3 Al–O (1.88 to 1.91 Å) and 4.2 Ti–O (1.90 Å) bonds per nm², for the two new faces together.", "The slab is bare and stoichiometric. A learned potential (PET-OMat) chose its cut and starting positions, from which r²SCAN relaxed it, with its middle held. A reconstruction may have been missed.", "The remaining notes are on the crystal's structure and ground state.", "In a wide-gap oxide of Ti, V, Nb, Ta, Mo or W, the gap in r²SCAN is typically 0 to 15% below the measured edge of absorption, by our tests."], "values": {"surface_energy_J_per_m2": 1.11, "ionisation_energy_eV": 7.29, "electron_affinity_eV": 3.56, "ionisation_energy_hse06_eV": 8.05, "electron_affinity_hse06_eV": 3.02, "gap_at_face_eV": 3.57, "filled_surface_states_above_valence_top_eV": 0.16, "tensile_surface_stress_averaged_over_directions_N_per_m": 2.1, "outer_atoms_move_out_from_slab_middle_A": {"O": -0.04}}, "structure": {"cell": {"a": 3.624, "b": 9.445, "c": 9.525}, "sites": [["Al", "4a", 0, 0.1422, 0], ["Al", "4a", 0, 0.1901, 0.3234], ["Ti", "4a", 0, 0.1263, 0.6311], ["O", "4a", 0, 0.0438, 0.449], ["O", "4a", 0, 0.0595, 0.1808], ["O", "4a", 0, 0.2465, 0.8238], ["O", "4a", 0, 0.307, 0.4955], ["O", "4a", 0, 0.3181, 0.1502]], "relaxed_in": "r²SCAN", "starting_structure": "a calculated one from the Alexandria database", "slab": {"atoms": 96, "thickness_A": 20.3, "surface_cell": {"a": 5.06, "b": 9.52, "gamma": 90.0}}}, "ground_state": {"method": "r²SCAN", "program": "dft", "energy_above_hull_meV_per_atom": 34, "magnetic_order": "none"}, "notes_on_the_results": {"notes": ["The remaining notes are on the crystal's structure and ground state.", "Another structure of this formula, one from the Materials Project in space group Cmcm, lies 12 meV per atom below the crystal."]}, "run_times": {"this_property": ["The learned potential PET-OMat, first guess at the structure, which DFT may not use (16 atoms): 10 s on 4 vCPUs (AMD EPYC).", "The learned potential PET-OMat, screening and relaxations of candidate slabs, 4 runs: from 54 s (at most 128 atoms, 1 face) to 9.6 min (at most 128 atoms, 14 faces) on 16 vCPUs (AMD EPYC), summing to 15 min.", "r²SCAN relaxation in a fixed cell, 8 runs (cell with vacuum): from 14 s (48 atoms, 10 k-points, 6 steps) to 61 s (144 atoms, 4 k-points, 7 steps) on 16 vCPUs, summing to 5.1 min.", "r²SCAN single point, 10 runs (cell with vacuum): from 10 s (96 atoms, 4 k-points) to 97 s (144 atoms, 9 k-points) on 16 vCPUs, summing to 5.2 min.", "r²SCAN single point, 5 runs: from 12 s (16 atoms, 108 k-points) to 44 s (48 atoms, 8 k-points, cell with vacuum) on 4 vCPUs (Intel Xeon), summing to 2.4 min.", "r²SCAN single point with band energies, 4 runs (cell with vacuum): from 76 s (80 atoms, 18 k-points, bands at 21 k-points) to 2.5 min (144 atoms, 9 k-points, bands at 12 k-points) on 16 vCPUs (Intel Xeon), summing to 7.1 min.", "r²SCAN single point with band energies, 2 runs (16 atoms, bands at 1 k-point): 8 s (30 k-points) and 10 s (81 k-points) on 4 vCPUs (Intel Xeon).", "HSE06 single point with band energies (16 atoms, 30 k-points, bands at 6 k-points): 7 s on 16 vCPUs (AMD EPYC).", "HSE06 single point, 4 runs (cell with vacuum): from 42 s (48 atoms, 8 k-points) to 2.2 min (96 atoms, 4 k-points) on 16 vCPUs, summing to 5.2 min.", "Together these used 10 vCPU-hours.", "These runs were for 4 cuts of its faces together."]}}